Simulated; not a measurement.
{"fragment": "H2", "formula": "H2", "covered_by": "Cl*, 11 in the cell, or 9.9 a nm²", "face": "CoSi₂(111)", "about": "Part of a network of reactions for the thermal atomic layer deposition of CoSi2 on itself. The slab was cut from the crystal at rev-vdW-DF2's lattice (a = 5.349 Å), and is 10.7 Å thick, with its lowest 50% of atoms held and Si outermost. In rev-vdW-DF2 it had the lowest surface energy of 18 endings of 9 low-index faces that aren't polar, each in its smallest cell, at chemical potentials midway between those of the film's equilibria with its two neighbouring solids. In rev-vdW-DF2's tests of this slab with Cl, CO and an adatom, a finer k-mesh than the energies' moved an energy of adsorption by up to 0.02 eV (1.6%), a wider cell (where the site was the same) by 0.01 eV (1.2%), and more held layers by 0.09 eV (7.5%), where the percentages are of those energies' mean size.", "method": "Plane-wave PAW DFT in our DFT code. rev-vdW-DF2 made the structures and vibrations, from starts that learned potentials proposed, and r²SCAN+rVV10, optB88-vdW and RPBE are single points on those structures. optB88-vdW is close kin to rev-vdW-DF2, so their agreement shows little. RPBE has no dispersion, so it binds large fragments too weakly, to the slab and to each other. A star marks what is adsorbed. Energies are electronic, with no zero-point energy unless they say so. PET-MAD ran with D3 dispersion. The slab is Co36Si72, with its lowest 54 atoms held, in a cell of 1.12 nm² by 27.5 Å, with a dipole correction. Its k-mesh is 2×2 shifted for structures and 3×3 shifted for energies, which are extrapolated from a Gaussian smearing of 0.2 eV. Each energy had a search for lower electronic states. rev-vdW-DF2's also tested for a magnet, and the other methods have spin only where it found one. In a bond or a structure the slab's atoms are marked (s) and the layer's (l), and z is from the slab's highest atom under the layer alone. Atoms count as bonded within 1.22 times the sum of their covalent radii plus 0.1 Å, and hollows of different stacking aren't told apart. Wavenumbers are with the slab held still, so by the reduced mass the stretch of a bond to one of its atoms is too low, by up to about half where that atom is much the lighter. The layer is held still too, so the stretch of a heavy atom's bond to one of its light atoms can be several times too low. The layer's copies are spectators, and whatever the equation names is added to them. Every structure has that same count, which stay whole on the slab but are arranged anew, and its energy is taken against the layer alone, as its own search arranged it, which needn't be the lowest way. What is added can squeeze the spectators into the rest of a small cell, which can cost more than on a wide face at this coverage. Only a metal atom that is added, bare or in a complex, may bond to spectators, and not if one of its ligands is their like. Any other bond to one counts as another species, and so as another step. Whether such a layer would form, or last at a process's temperature, isn't tested here.", "the_layer_alone_in_rev-vdW-DF2": {"copies_by_their_bonds": {"Cl to 1 Si": 9, "Cl to 1 Co and 1 Si": 2}, "it_rebuilds_the_face": "It moves atoms of the slab by up to about 1.5 Å."}, "known_errors": ["Against 9 binding energies of H, O and small molecules on Ru, Rh and Ir, derived from measurements, the mean absolute error was 0.33 eV (29% of the mean size) in rev-vdW-DF2, 0.49 (43%) in r²SCAN+rVV10, 0.33 (29%) in optB88-vdW and 0.29 (25%) in RPBE. In rev-vdW-DF2, all of them were too strong. RPBE's error is mostly that of NH₃ and two alkanes, which it binds too weakly or not at all. In rev-vdW-DF2, 7 differences between them of over 0.2 eV (0.61 on average) were 25% off, and 100% had the right sign. So rev-vdW-DF2 missed our pass mark (0.2 eV and 25%, with differences under 50% off and 85% right in sign). Trends between faces are barely tested. No measured case had a halogen, a precursor or a large ligand, or was on Mo or a compound.", "That check is of clean faces. Among spectators only two values were checked, water's binding among O on Ru and CO's barrier to burning among O on Rh (with 0.44 of a layer, against the measured 0.5), and the mean absolute error was 0.18 eV (20% of the mean size) in rev-vdW-DF2, 0.33 (37%) in r²SCAN+rVV10, 0.18 (21%) in optB88-vdW and 0.27 (30%) in RPBE. These are too few for a pass.", "A lower arrangement may exist. A fragment that is no step's reactant has seldom had such a start.", "Of 161 random states and tops on covered faces, a search twice as long from another seed found one lower by over 0.1 eV for 29 (18%), by 1.12 eV at most, and only a higher one for 25. It found one for 1 of the 2 that had none.", "In 14 random cases with no spin in the narrower cells, VASP's r²SCAN+rVV10 gave the saddles' heights over their two ends within 0.008 eV of this program's on average (1.0% of their mean size), and 0.04 eV at worst."], "search": "The learned potential PET-MAD relaxed 112 starts, and then 64 changes to the lowest. The starts brought the free molecule down onto the layer or into a hole in it, or took its poses from the clean face, so a lower form may lie behind a barrier. Some were set aside, as it left the surface (3 starts); it broke up (1 start). Another learned potential relaxed the lowest again. DFT relaxed 5 of the proposed structures.", "reaction": "H2(g) → H2*", "its_energy_eV": {"covered": {"rev-vdW-DF2": -0.05, "r²SCAN+rVV10": -0.04, "optB88-vdW": -0.07, "RPBE": 0.01, "range": "0.08 eV, of values near zero (0.03 eV without RPBE)", "signs": "too near zero to tell"}, "clean": {"rev-vdW-DF2": -0.05, "r²SCAN+rVV10": -0.04, "optB88-vdW": -0.06, "RPBE": 0.01}}, "rise_from_the_clean_face_eV": {"rev-vdW-DF2": 0.0, "r²SCAN+rVV10": 0.0, "optB88-vdW": 0.0, "RPBE": 0.0, "range": "0.00 eV, of values near zero (0.00 eV without RPBE)", "signs": "too near zero to tell"}, "in_rev-vdW-DF2": {"bonded": "it lies clear of the slab", "bonded_on_the_clean_face": "no bond to the slab", "bonds_to_the_slab_Å": "none, and the nearest contact is 4.89 Å", "own_bonds_Å": {"H1–H2": 0.75}, "bader_charge_e": -0.0, "bader_charges_e": {"H1": -0.01, "H2": 0.0}, "work_function_eV": {"the_layer_alone": 5.64, "with_it": 5.64}, "wavenumbers_cm-1": "68 99 114 129 155 4292", "to_the_nearest_spectators_Å": ["H2–Cl(l) 3.20", "H2–Cl(l) 3.25", "H2–Cl(l) 3.44"], "structure_Å": "H1 0.00 0.00 4.74; H2 0.02 -0.07 3.99; Cl(l) -1.62 1.16 1.53; Cl(l) 0.51 -2.15 1.55; Cl(l) 3.20 -0.65 2.82"}, "notes_on_the_results": {"doubts": ["H2*, with the layer, moves an atom of the slab by about 1.83 Å, so it doesn't simply lie on the face as that was cut."]}, "run_times": ["a search for a fragment's layers with the learned potential PET-MAD (126 atoms): 2,509 s on 16 vCPUs (AMD EPYC).", "anneals by molecular dynamics, and relaxations with a learned potential, and not DFT (119 atoms): 93 s on one shared H100.", "relaxations with a learned potential, and not DFT, 2 runs (119 to 121 atoms): 1 to 2 s each on one shared H100.", "rev-vdW-DF2 relaxation of a slab in our DFT code, 10 runs (119 to 121 atoms): 112 to 583 s each on 16 vCPUs (AMD EPYC, Intel Xeon).", "rev-vdW-DF2 single point on a slab in our DFT code, with a search for lower electronic states, 5 runs (119 to 121 atoms): 40 to 610 s each on 16 vCPUs (AMD EPYC, Intel Xeon).", "a search for a fragment's poses with the learned potential PET-MAD (110 atoms): 230 s on 16 vCPUs (AMD EPYC).", "a search for a fragment's poses among spectators with the learned potential PET-MAD (121 atoms): 612 s on 16 vCPUs (AMD EPYC).", "r²SCAN+rVV10 single point on a slab in our DFT code, with a search for lower electronic states, 3 runs (119 to 121 atoms): 156 to 208 s each on 16 vCPUs (AMD EPYC, Intel Xeon).", "optB88-vdW single point on a slab in our DFT code, with a search for lower electronic states, 3 runs (119 to 121 atoms): 83 to 185 s each on 16 vCPUs (AMD EPYC, Intel Xeon).", "RPBE single point on a slab in our DFT code, with a search for lower electronic states, 3 runs (119 to 121 atoms): 59 to 152 s each on 16 vCPUs (AMD EPYC, Intel Xeon).", "rev-vdW-DF2 force constants of an adsorbate by finite differences in our DFT code (121 atoms): 698 s on 16 vCPUs (Intel Xeon)."]}